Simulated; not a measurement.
{"formula": "NaIrTl2H6", "space_group": "P-3m1", "property": "orbital make-up of the electronic states", "method": {"name": "r²SCAN, with Löwdin's projections of the states", "program": "our DFT code", "known_error": "In our tests on 61 crystals, our DFT code and VASP agreed within 0.05 eV on a centre and 1 point on a share nine times in ten, but another choice of orbitals often changes a share by 10 to 60% of itself, and typically moves a centre by 0.1 eV, or by 0.3 for an early metal's d and 0.7 for a metal's p."}, "notes": ["Our DFT code projects the states on free atoms' orbitals, made orthogonal by Löwdin's method, and our own script averages over energy, so counts and shares are approximate.", "A shell's centre is the mean energy of the middle 80% of its filled states, over all its element's atoms, and its marks are the means around their 10% and 90% points. Its count includes its share of the bonds, so a formally empty shell has one too.", "Energies are from the valence-band top, and states are counted down to −12 eV, or −17 for Tl 6s and Tl 6p. A shell may have gaps between its marks, so its centre is a mean and needn't be a level. Weight in a distant band can pull a mark far out, and the centre too.", "The shares of the highest filled and the lowest empty state are means over any states that are degenerate with them. Those within 0.3 eV can differ, since a flatter band nearby can outweigh that state.", "The rest of the states lies in shells that aren't named, such as most elements' outer s, or in no orbital, as between the atoms. Most metals' empty p shells aren't projected on, so their neighbours' counts and shares take in part of that weight.", "These states are calculated without spin–orbit coupling, which would split Ir 5d and Tl 6p.", "The remaining notes are on the crystal's structure and ground state.", "The gap in r²SCAN is typically 20 to 30% too narrow, by our tests."], "values": {"filled_shells": {"Ir 5d": {"electrons_per_atom": 8.0, "centre_eV": -1.86, "lower_mark_eV": -4.6, "upper_mark_eV": -0.2}, "Tl 6s": {"electrons_per_atom": 1.9, "centre_eV": -3.72, "lower_mark_eV": -6.1, "upper_mark_eV": -0.3}, "Tl 6p": {"electrons_per_atom": 1.0, "centre_eV": -2.49, "lower_mark_eV": -6.1, "upper_mark_eV": -0.5}, "H 1s": {"electrons_per_atom": 1.2, "centre_eV": -2.98, "lower_mark_eV": -6.2, "upper_mark_eV": -0.5}}, "shares_within_0.3_eV_of_the_valence_band_top_percent": {"Ir 5d": 54, "H 1s": 22, "Tl 6s": 16, "Tl 6p": 7, "the rest": 2}, "shares_within_0.3_eV_of_the_conduction_band_bottom_percent": {"Tl 6p": 60, "Ir 5d": 18, "H 1s": 10, "Tl 6s": 6, "the rest": 6}, "shares_of_the_highest_filled_state_percent": {"H 1s": 58, "Tl 6s": 25, "Tl 6p": 14, "the rest": 2}, "shares_of_the_lowest_empty_state_percent": {"Tl 6p": 57, "Ir 5d": 24, "H 1s": 8, "Tl 6s": 6, "the rest": 6}}, "structure": {"cell": {"a": 5.419, "c": 5.755}, "sites": [["Na", "1a", 0, 0, 0], ["Ir", "1b", 0, 0, 0.5], ["Tl", "2d", "1/3", "2/3", 0.2756], ["H", "6i", 0.1478, 0.8522, 0.6627]], "relaxed_in": "r²SCAN", "starting_structure": "a calculated one from the Alexandria database"}, "ground_state": {"method": "r²SCAN", "program": "our DFT code", "energy_above_hull_meV_per_atom": 52, "magnetic_order": "none"}, "run_times": {"this_property": ["Our DFT code, r²SCAN single point with density of states (10 atoms, 180 k-points, 1,440-point k-mesh for the density of states): 13 s on 16 vCPUs (Intel Xeon)."]}}